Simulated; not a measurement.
{"formula": "Rb2PbMgCl6", "space_group": "Fm-3m", "property": "electric field gradients and quadrupole couplings", "method": {"name": "r²SCAN+rVV10", "program": "dft", "known_error": "In our tests on 74 crystals, 83 quadrupole couplings of various elements lay typically 10% from the measured ones, and within 25% four times in five, though small ones can be far off."}, "notes": ["The gradients are for atoms at rest. Vzz is the tensor's principal value of largest size. A coupling is the size of eQVzz/h, for the isotope's tabulated quadrupole moment Q (Stone, IAEA, INDC(NDS)-0833, 2021).", "Spin–orbit coupling is left out, which can move the gradients at and beside Pb. In our tests it moved some heavy elements' by next to nothing, and Bi's in Bi₂Se₃ by over half.", "The remaining notes are on the crystal's structure and ground state.", "Without spin–orbit coupling, the gap in r²SCAN+rVV10 of a halide of Tl or Pb is typically about 10% too narrow.", "With spin–orbit coupling a gap in r²SCAN+rVV10 is usually too narrow, so it needn't be nearer the real one than the gap without."], "values": {"sites": {"Rb": {"Vzz_1e21_V_per_m2": 0.0}, "Pb": {"Vzz_1e21_V_per_m2": 0.0}, "Mg": {"Vzz_1e21_V_per_m2": 0.0}, "Cl": {"Vzz_1e21_V_per_m2": 7.35, "asymmetry": 0.0, "Vzz_axis": "along ⟨100⟩ (towards a neighbouring Mg)", "isotope": "35Cl", "quadrupole_coupling_size_MHz": 14.5, "highest_NQR_line_MHz": 7.26}}}, "structure": {"cell": {"a": 10.564}, "sites": [["Rb", "8c", 0.25, 0.25, 0.25], ["Pb", "4a", 0, 0, 0], ["Mg", "4b", 0.5, 0.5, 0.5], ["Cl", "24e", 0.2658, 0, 0]], "relaxed_in": "r²SCAN+rVV10", "starting_structure": "a calculated one from the Alexandria database"}, "ground_state": {"method": "r²SCAN+rVV10", "program": "dft", "energy_above_hull_meV_per_atom": 47, "magnetic_order": "none"}, "notes_on_the_results": {"notes": ["Among the atoms of Cl, Vzz lies along 3 different directions.", "By Löwdin's projections, Cl's p orbital along the axis of Vzz holds 1.80 electrons, and the two across it 1.95 each on average. These counts move charge from anions to cations, so they compare only between sites with like neighbours, and to about 0.03 electron. In our tests an imbalance of under 0.2 electron followed the gradient poorly."]}, "run_times": {"this_property": ["r²SCAN+rVV10 single point with electric field gradients (10 atoms, 5×5×5 k-mesh): 17 s on 4 vCPUs (Intel Xeon).", "r²SCAN+rVV10 single point (10 atoms, 5×5×5 k-mesh): 20 s on 4 vCPUs (Intel Xeon).", "Together these used 2.5 vCPU-minutes."]}}